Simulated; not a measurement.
{"film": "amorphous In–Ga–Zn oxide (In:Ga:Zn = 2:3:1)", "defect": "two H in an oxygen vacancy", "method": "Plane-wave PAW DFT in VASP 6.6.1, with the potentials In_d, Ga_d_GW, Zn, O and H, at 450 eV, in a periodic amorphous cell of about 72 metal atoms, made self-consistent at the one k-point (¼, ¼, ¼). Each run begins with a rough one in PBEsol, which in a charged cell gives a BRMIX warning, as it starts from neutral atoms. Every run is a single point at a structure that r²SCAN relaxed in our DFT code, in a cell that a learned potential had quenched. A defect's structure is a minimum from a search about one site. It needn't be the lowest there, nor its charge the stable one. The cell has one defect for about 100 O, and a uniform background cancels any charge. Its O are matched to the perfect film's by the least movement, which also names any vacant site, and a distance from the defect is from the nearest of that site and its H. r²SCAN and LAK are meta-GGAs, and HSE06 is a screened hybrid. A shift is a core electron's binding energy, as XPS sees it, less its element's mean in the perfect cell. An initial-state shift has no hole, and is that of the depth of r²SCAN's 1s level, for the metals too. A shift with the hole comes from the cost in total energy of taking an electron from one atom's O 1s, In 3d, Ga 2p or Zn 2p shell and out of the cell, while the valence electrons relax, without spin, and the atoms and the other core electrons are held. That cost less the 1s level's depth is set against its mean over eight O, or two atoms of that metal, drawn at random from the perfect cell, and the difference is added to the initial-state shift. A defect's cell is aligned with the perfect one on the levels of the half of the atoms that lie furthest from the defect. The atoms described are any hydroxyl's O, the nearest metal to any H on metal and, where electrons are trapped, the nearby metal or pair of metals whose spheres gain most s electrons in r²SCAN. Beside an H, those must also match the metals that hold the electrons in our DFT code. If that leaves no O or no metal, the most changed one is added, which is that within 4 Å whose 1s level the defect moves most, up or down. In, Ga and Zn count as bonded to O within 2.65, 2.35 and 2.5 Å, and to H within 2.45, 2.2 and 2.25, and H to O within 1.3.", "film's_making": "The film is modelled by 8 cubic, periodic and stoichiometric cells of 174 atoms, with no surface and no hydrogen of their own. A learned potential cooled each from a melt, at 10 K/ps from 1,900 to 700 K, at no pressure. r²SCAN relaxed the cells to zero pressure, though a cube keeps a shear stress of about 1 GPa, and aged them: it put a vacancy (neutral, and +2) or a proton at each O, or a hydride beside each metal atom, relaxed, undid that and relaxed again, and kept any form that was over 0.04 eV lower with no O–O or metal–metal bond. A wider search can still find lower ones. A sputtered or ALD film isn't made so, and its structure may differ.", "known_errors": "An initial-state shift can have the wrong sign beside a defect: in our first 450 or so defects, r²SCAN's hole added 0.4 to 1.0 eV at a hydroxyl, and took 0.3 to 1.0 eV from a metal with trapped electrons, 0.2 ± 0.1 from a hydride's metal and 0.1 ± 0.2 from an O beside a vacancy. Beside a charged defect that was alone, with no free carriers, the shifts would be roughly 0.2 eV higher for each positive charge and lower for each negative one, which can be 100% of them, and that isn't added. The few drawn atoms leave the zero of the shifts with a hole unsure by about 0.04 eV, or 8% of a shift of 0.5 eV. In five defects' cells, a cutoff of 600 eV or four k-points moved r²SCAN's shifts by at most 0.01 eV, or 2% of their mean size. Between gases, such shifts were within about 5% of those of PySCF with all electrons, though each metal had only two or three gases. No larger cell was tried, and no second code has repeated a film.", "lab_check": "Against hydroxyls' measured O 1s shifts in eight crystalline hydroxides and oxyhydroxides, r²SCAN's were 14% (0.16 eV) off on average, mostly too small, which passes our bar of 25%. LAK's and HSE06's were 12% off. In amorphous InGaZnO₄, ZnGa₂O₄ and ZnAl₂O₄, seven separations of O 1s from a metal's line, less the same in that metal's own oxide, were 92% (0.23 eV) off in r²SCAN, which misses that bar, though the sources themselves scatter by 0.1 to 0.3 eV. The shifts of metal–metal bonds in GaSe and InSe had the right sign and were 33% too small, but are too few for a test. No shift at a vacancy or a hydride was checked.", "series": "XPS shifts: pairs of H in oxygen vacancies in amorphous In–Ga–Zn oxide (In:Ga:Zn = 2:3:1)", "cell": {"name": "cell 7, site 124", "atoms_with_no_defect": "In24 Ga36 Zn12 O102", "side_Å": 12.98, "film's_density_g/cm³": 5.81}, "charge": "+2", "hydrogen_is": "one H on metal and a hydroxyl", "metals_about_the_vacant_site_in_the_perfect_film": "InGa2", "atoms_within_4_Å_of_the_defect_or_described_below,_by_their_numbers_in_this_cell,_xyz_in_Å": "the vacant site: -0.09 -0.26 -0.11; H 173: 0.00 0.00 0.00; H 174: -1.52 -0.72 -2.39; O 92: -2.48 -0.92 -2.52; Ga 27: -0.60 1.53 -0.04; O 131: 0.33 -0.79 -2.59; In 19: 0.70 -1.03 1.47; Ga 53: -2.82 -2.38 -1.39; In 4: -2.94 -0.01 -4.44; O 86: -1.10 -3.03 -1.06; O 145: 0.10 2.19 -1.64; Ga 31: 0.36 -2.71 -2.08; Ga 33: 0.26 -1.14 -4.47; O 148: -0.61 0.10 2.73; O 126: 1.72 -2.34 -0.65; O 83: -2.42 1.50 0.02; O 136: 2.38 0.63 1.62; O 129: -1.41 -1.13 -5.32; O 144: -0.07 2.81 1.15; O 89: -1.80 1.82 -4.09; Ga 47: 1.09 1.02 -2.71; O 172: -0.52 -2.67 1.91; O 99: 0.19 -2.95 -3.90; O 168: -3.34 -1.66 0.13; O 161: 2.67 0.49 -1.84; O 118: 0.74 0.90 -4.55; Ga 24: 2.98 -1.30 -1.59; Zn 63: -3.83 0.16 0.18; In 5: 1.85 2.65 1.96; O 111: 2.25 -1.88 2.55; O 116: -4.71 -0.97 -4.75; O 95: -3.22 -3.84 -4.18; O 121: -3.84 -3.88 -1.65", "about_this_form": ["The film doesn't go back once this defect is undone, so its changes include a lasting rearrangement."], "atoms": [{"line": "O 1s of atom 92", "is": "a hydroxyl's O", "neighbours_(and_how_many_O_each_metal_has)": "Ga at 1.88 Å (4 O), In at 2.17 Å (5 O); H at 0.983 Å", "from_the_defect_Å": 0.98, "in_the_perfect_film": "Ga at 1.84 Å (4 O), Ga at 2.06 Å (5 O), In at 2.08 Å (4 O)", "moved_from_there_Å": 0.52, "initial-state_shift_in_r²SCAN_eV": 0.69, "of_which_the_change_from_the_perfect_film_eV": 0.82, "shift_with_the_hole_eV": {"r²SCAN": 1.48, "LAK": 1.61, "HSE06": 1.5}}, {"line": "Ga 2p of atom 27", "is": "the nearest metal to an H on metal", "neighbours": "O at 1.82, 1.83 and 1.86 Å; H at 1.64 Å; nearest metal Ga at 3.01 Å", "from_the_defect_Å": 1.64, "in_the_perfect_film": "O at 1.83, 1.84, 1.84 and 1.86 Å; nearest metal Ga at 3.02 Å", "moved_from_there_Å": 0.13, "initial-state_shift_in_r²SCAN_eV": 0.55, "of_which_the_change_from_the_perfect_film_eV": 0.46, "shift_with_the_hole_eV": {"r²SCAN": 0.34, "LAK": 0.33, "HSE06": 0.39}}], "other_atoms_within_4_Å": {"columns": "the atom (and its neighbours), its distance from the defect in Å, its initial-state shift in r²SCAN, and the change in that from the perfect film, in eV", "rows": ["O 131 (Ga3) 1.86 0.13 -0.33", "In 19 (4 O and 1 H, was 5 O) 1.93 0.53 0.61", "Ga 53 (4 O) 2.33 -0.31 0.08", "In 4 (5 O, was 4 O) 2.58 0.06 -0.23", "O 86 (InGa2) 2.70 0.13 0.16", "O 145 (InGa2Zn) 2.73 0.67 0.18", "Ga 31 (5 O) 2.76 0.37 0.11", "Ga 33 (5 O, was 4 O) 2.77 -0.23 0.05", "O 148 (InGaZn) 2.80 -0.11 0.06", "O 126 (Ga3) 2.81 1.14 0.60", "O 83 (Ga2Zn) 2.85 0.37 0.07", "O 136 (In4) 2.95 0.17 0.11", "O 129 (InGa2) 2.96 0.13 -0.15", "O 144 (In2Ga) 3.04 0.18 0.11", "O 89 (InGa2Zn) 3.07 -0.03 -0.27", "Ga 47 (5 O) 3.10 0.38 0.05", "O 172 (In2Ga) 3.17 -0.25 0.12", "O 99 (Ga3, was Ga2Zn) 3.19 -0.14 0.42", "O 168 (GaZn2) 3.25 -0.88 -0.06", "O 161 (InGa2) 3.28 0.53 0.19", "O 118 (InGa3, was InGa2) 3.53 0.24 0.28", "Ga 24 (4 O) 3.56 0.47 0.14", "Zn 63 (4 O) 3.57 -0.27 -0.19", "In 5 (5 O) 3.78 0.05 0.09", "O 111 (In2Ga) 3.89 -0.06 -0.03", "O 116 (In2Zn) 3.97 -0.35 -0.22", "O 95 (InGa2) 3.97 -0.20 -0.42", "O 121 (InGa2) 3.99 -0.25 -0.44"]}, "initial-state_shifts_in_r²SCAN_of_the_cell's_100_O_other_than_a_hydroxyl's": {"mean_change_from_the_perfect_film_of_the_19_within_4_Å_eV": 0.02, "greatest_eV": {"here": 1.14, "at_the_same_sites_in_the_perfect_film": 0.7}, "number_over_+0.8_eV": {"here": 1, "at_the_same_sites_in_the_perfect_film": 0}}, "rough_addition_to_the_shifts_beside_the_defect_if_it_were_alone,_with_no_background_or_free_carriers,_as_a_point_charge_in_the_film's_calculated_static_permittivity_eV": 0.41, "mean_seconds_for_one_hole_on_16_vCPUs,_with_the_last_two_starting_from_r²SCAN's_orbitals": {"the start in PBEsol": 226, "r²SCAN": 317, "LAK": 374, "HSE06": 2344}, "run_times": ["r²SCAN ground state, with core levels and field gradients, in VASP, 2 runs (174 to 175 atoms): 730 to 748 s each on 16 vCPUs (AMD EPYC).", "single points with a core hole in r²SCAN, then LAK, then HSE06, in VASP, 2 runs (175 atoms): 3,132 to 3,392 s each on 16 vCPUs (AMD EPYC).", "LAK ground state, with core levels and field gradients, in VASP (175 atoms): 923 s on 16 vCPUs (AMD EPYC).", "HSE06 ground state, with core levels and field gradients, in VASP (175 atoms): 2,706 s on 16 vCPUs (Intel Xeon)."]}